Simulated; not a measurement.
{"formula": "Na3UO4", "space_group": "I4/mmm", "property": "band gap", "method": {"name": "HSE06, without phonons or spin–orbit coupling", "program": "dft", "known_error": "We have no test on such magnets, and in our tests on four magnetic dioxides of actinides HSE06 missed the measured gap by 0.3 eV on average."}, "notes": ["Whether the gap is direct is judged in the zone of the magnetic cell, which is twice as large as the crystal's primitive cell and folds its bands.", "Spin–orbit coupling, which is left out, splits a partly filled f shell, and may change this gap markedly.", "The remaining notes are on the crystal's structure and ground state.", "The ground state's moments on uranium are the spins alone, without the orbital moments that spin–orbit coupling brings. The real moments on uranium, and their order, may be quite different, or they may vanish.", "r²SCAN+U can choose the wrong magnetic order, or give one to a crystal that really has none."], "structure": {"cell": {"a": 4.634, "c": 9.858}, "sites": [["Na", "2a", 0, 0, 0], ["Na", "4d", 0, 0.5, 0.25], ["U", "2b", 0, 0, 0.5], ["O", "4c", 0, 0.5, 0], ["O", "4e", 0, 0, 0.2985]], "relaxed_in": "r²SCAN+U (U = 1 eV on uranium)", "starting_structure": "a guess, made by putting other elements into another crystal's structure, and relaxing or resizing it with learned potentials"}, "values": {"band_gap_eV": 3.77, "gap_type": "direct", "least_direct_gap_eV": 3.77, "band_gap_with_spin_orbit_eV": null, "sizes_of_the_largest_moments_within_atomic_spheres_μB": {"U": 0.82}}, "ground_state": {"method": "r²SCAN+U", "program": "dft", "energy_above_hull_meV_per_atom": 0, "band_gap_eV": 2.39, "band_gap_with_spin_orbit_eV": 1.96, "magnetic_order": "antiferromagnetic"}, "notes_on_the_results": {"notes": ["HSE06 with spin–orbit coupling isn't set up here for magnets. The change that the coupling makes in r²SCAN+U would leave a gap of 3.34 eV, but what it does to this partly filled shell there needn't hold in HSE06."]}, "run_times": {"this_property": ["HSE06 single point with band energies, 2 runs (16 atoms, 48 k-points, bands at 3 k-points, spin-polarised): 2.2 to 2.9 min each on 16 vCPUs (Intel Xeon).", "PBEsol+U single point, 2 runs (16 atoms, 3×3×3 k-mesh, spin-polarised): 15 s each on 4 vCPUs (Intel Xeon).", "PBEsol+U search for the lowest filling of the orbitals (16 atoms, 3×3×3 k-mesh, spin-polarised, light settings): 14 s on 4 vCPUs (Intel Xeon).", "Together these used 84 vCPU-minutes."]}}